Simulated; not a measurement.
{"formula": "Rb2Cu2US4", "space_group": "C2/m", "property": "electric field gradients and quadrupole couplings", "method": {"name": "r²SCAN", "program": "dft", "known_error": "In our tests on 74 crystals, none a known magnet or with a U, 83 quadrupole couplings lay typically 10% from the measured ones, but small ones can be far off, and in four salts with nearly degenerate d orbitals Fe's Mössbauer splittings were mostly 1.6 to 3 times too large."}, "notes": ["The gradients are for atoms at rest. Vzz is the tensor's principal value of largest size. A coupling is the size of eQVzz/h, for the isotope's tabulated quadrupole moment Q (Stone, IAEA, INDC(NDS)-0833, 2021). A site's number counts its element's sites in the structure's order.", "Spin–orbit coupling is left out, which can move the gradients at and beside U. In our tests it moved some heavy elements' by next to nothing, and Bi's in Bi₂Se₃ by over half.", "The gradients are those of the magnetic state, whose order, uneven filling of the orbitals or slight distortion can give a site a gradient or an asymmetry that the structure's symmetry forbids. Where it makes a site's atoms differ, the largest is given. An NQR line leaves out the hyperfine field of that order, which would split it.", "The remaining notes are on the crystal's structure and ground state.", "A partly filled 5f shell has several states in r²SCAN, and a calculation can end in one that is up to 0.1 eV per atom above the lowest, with another gap and another ranking of the magnetic orders.", "The ground state's moments on uranium are the spins alone, without the orbital moments that spin–orbit coupling brings. The real moments on uranium, and their order, may be quite different, or they may vanish.", "r²SCAN puts the filled 5f levels of uranium too high and the empty ones too low, so the real gap may be much wider than r²SCAN's.", "r²SCAN can choose the wrong magnetic order, or give one to a crystal that really has none."], "caution": "The crystal's structure or ground state is in some doubt; see the notes after the results.", "structure": {"cell": {"a": 14.443, "b": 3.999, "c": 7.809, "beta": 109.32}, "sites": [["Rb", "4i", 0.1369, 0, 0.5617], ["Cu", "4i", 0.3198, 0, 0.0162], ["U", "2a", 0, 0, 0], ["S", "4i", 0.1973, 0, 0.16], ["S", "4i", 0.4774, 0, 0.2249]], "relaxed_in": "r²SCAN", "starting_structure": "a calculated one from the Alexandria database"}, "values": {"sites": {"Rb": {"Vzz_1e21_V_per_m2": -3.89, "asymmetry": 0.11, "isotope": "87Rb", "quadrupole_coupling_size_MHz": 12.5, "highest_NQR_line_MHz": 6.29}, "Cu": {"Vzz_1e21_V_per_m2": -1.25, "asymmetry": 0.45, "Vzz_axis": "along b", "isotope": "63Cu", "quadrupole_coupling_size_MHz": 6.64, "highest_NQR_line_MHz": 3.43}, "U": {"Vzz_1e21_V_per_m2": null}, "S1": {"Vzz_1e21_V_per_m2": -4.66, "asymmetry": 0.1, "isotope": "33S", "quadrupole_coupling_size_MHz": 7.81, "highest_NQR_line_MHz": 3.91}, "S2": {"Vzz_1e21_V_per_m2": 4.62, "asymmetry": 0.04, "isotope": "33S", "quadrupole_coupling_size_MHz": 7.75, "highest_NQR_line_MHz": 3.88}}}, "ground_state": {"method": "r²SCAN", "program": "dft", "energy_above_hull_meV_per_atom": 0, "magnetic_order": "antiferromagnetic", "kind_of_order_is_decided_in_this_method": false}, "notes_on_the_results": {"notes": ["In 10²¹ V/m², Vzz comes out as +18.9 (asymmetry 0.08) at U. That isn't given as a value, since the f shell may be partly filled, and this calculation can't be relied on for which of its orbitals are filled.", "By Löwdin's projections, Cu's d orbitals hold 9.78 electrons, and dxy + dx²−y² − (dxz + dyz)/2 − dz² is −0.02, with z along the axis of Vzz. These counts move charge from anions to cations, so they compare only between sites with like neighbours, and to about 0.03 electron. A positive imbalance makes Vzz more positive, but uneven p orbitals, which aren't counted, often outweigh it.", "The remaining notes are on the crystal's structure and ground state.", "The magnetic order is undecided, since the lowest states are too close to rank with confidence.", "The gap depends on the order: in r²SCAN and on the same k-points, another state, with a net moment of 2.0 μB per formula unit, has a gap that is 0.12 eV narrower."]}, "run_times": {"this_property": ["r²SCAN single point with electric field gradients (18 atoms, 120 k-points, spin-polarised): 24 s on 16 vCPUs (AMD EPYC).", "r²SCAN single point (18 atoms, 120 k-points, spin-polarised): 77 s on 16 vCPUs (Intel Xeon).", "Together these used 27 vCPU-minutes."]}}